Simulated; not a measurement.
{"formula": "Rb2KNpCl6", "space_group": "P2_1/c", "property": "magnetic ground state among collinear orders", "method": {"name": "r²SCAN+rVV10", "program": "dft", "known_error": "On compounds of Ce, Yb and the actinides in our tests, it told rightly whether a magnet has a net moment or is an antiferromagnet in 29 of 41, and gave moments to 30 of 43 that have no magnetic order."}, "notes": ["The moments are spins alone, and a site's is that within a sphere whose radius is about 0.4 of its atom's shortest bond.", "The values with spin–orbit coupling rest on a further run, with no atom moved and the spins started along c. All the others leave it out. A small change in an actinide's spin doesn't show that the coupling matters little.", "A partly filled 5f shell has several states in r²SCAN, and a calculation can end in one that is up to 0.1 eV per atom above the lowest, with another gap and another ranking of the magnetic orders.", "The moments on neptunium are the spins alone, without the orbital moment, which opposes the spin and is usually as large or larger. The real moments on neptunium, and their order, may be quite different, or they may vanish.", "r²SCAN puts the filled 5f levels of neptunium too high and the empty ones too low, so the real gap may be much wider than r²SCAN's, as it was by 1.5 to 2 eV in our tests of three dioxides.", "With spin–orbit coupling a gap in r²SCAN+rVV10 is usually too narrow, so it needn't be nearer the real one than the gap without."], "caution": "Some of these results are doubtful; see the notes after them.", "values": {"magnetic_order": "ferromagnetic", "kind_of_order_is_decided_in_this_method": false, "net_moment_μB_per_formula_unit": 4.0, "magnetisation_T": 0.14, "site_moments_μB": {"Np": 3.68}, "with_spin_orbit": {"sizes_of_spin_moments_μB": {"Np": 3.55}, "net_spin_moment_μB_per_formula_unit": 3.88}, "without_it_on_the_same_k_points": {"sizes_of_spin_moments_μB": {"Np": 3.68}, "net_spin_moment_μB_per_formula_unit": 4.0}, "list_of_orders": [{"order": "spins opposed in all of the Np–Np pairs at 7.46 Å and none at 7.68 Å", "energy_meV_per_magnetic_atom": -0.2}, {"order": "parallel spins", "energy_meV_per_magnetic_atom": 0}, {"order": "spins opposed in all of the Np–Np pairs at 7.46 Å and all at 7.68 Å", "energy_meV_per_magnetic_atom": 0.1}, {"order": "spins opposed in none of the Np–Np pairs at 7.46 Å and all at 7.68 Å", "energy_meV_per_magnetic_atom": 0.1}]}, "structure": {"cell": {"a": 7.457, "b": 8.147, "c": 13.291, "beta": 125.34}, "sites": [["Rb", "4e", 0.2806, 0.0799, 0.7502], ["K", "2a", 0, 0, 0], ["Np", "2d", 0.5, 0, 0.5], ["Cl", "4e", 0.1439, 0.0452, 0.2622], ["Cl", "4e", 0.2568, 0.6804, 0.0552], ["Cl", "4e", 0.39, 0.2122, 0.0599]], "relaxed_in": "r²SCAN+rVV10", "starting_structure": "a calculated one from the Alexandria database"}, "ground_state": {"method": "r²SCAN+rVV10", "program": "dft", "energy_above_hull_meV_per_atom": 36}, "notes_on_the_results": {"notes": ["By their coarse meshes of k-points, the list's energies can be several meV off.", "The magnetic order is undecided, since the lowest states are too close to rank with confidence. One of them has opposed spins and no net moment, and the values are for another. The spins lie 7.5 Å or more apart and hardly couple, so they would be paramagnetic at all but the lowest temperatures.", "This is the lowest state found from six collinear starts. The list's distances and energies, per Np, are from rougher runs with fewer k-points, on the structure relaxed from parallel spins. With the full k-points, and relaxed only where that promised a gain, the best other state lies within 0.1 meV per Np of it. The list leaves out further states, from +0.2 up."]}}